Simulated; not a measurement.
{"formula": "Pb3O2(SeO3)", "space_group": "Cmc2_1", "property": "electric field gradients and quadrupole couplings", "method": {"name": "r²SCAN+rVV10", "program": "dft", "known_error": "In our tests on 74 crystals, 83 quadrupole couplings of various elements lay typically 10% from the measured ones, and within 25% four times in five, though small ones can be far off."}, "notes": ["The gradients are for atoms at rest. Vzz is the tensor's principal value of largest size. A coupling is the size of eQVzz/h, for the isotope's tabulated quadrupole moment Q (Stone, IAEA, INDC(NDS)-0833, 2021). A site's number counts its element's sites in the structure's order.", "Spin–orbit coupling is left out, which can move the gradients at and beside Pb. In our tests it moved some heavy elements' by next to nothing, and Bi's in Bi₂Se₃ by over half.", "We haven't compared a gradient at Pb1 and Pb2 with measurement, so the known error doesn't cover it.", "The remaining notes are on the crystal's structure and ground state.", "The gap in r²SCAN+rVV10 is typically 20 to 30% too narrow, by our tests.", "With spin–orbit coupling a gap in r²SCAN+rVV10 is usually too narrow, so it needn't be nearer the real one than the gap without."], "values": {"sites": {"Pb1": {"Vzz_1e21_V_per_m2": -26.6, "asymmetry": 0.3}, "Pb2": {"Vzz_1e21_V_per_m2": -52.8, "asymmetry": 0.61}, "Se": {"Vzz_1e21_V_per_m2": -33.9, "asymmetry": 0.09}, "O1": {"Vzz_1e21_V_per_m2": 13.2, "asymmetry": 0.24, "Vzz_axis": "towards a neighbouring Se", "isotope": "17O", "quadrupole_coupling_size_MHz": 8.15, "highest_NQR_line_MHz": 2.42}, "O2": {"Vzz_1e21_V_per_m2": 13.2, "asymmetry": 0.22, "Vzz_axis": "towards a neighbouring Se", "isotope": "17O", "quadrupole_coupling_size_MHz": 8.18, "highest_NQR_line_MHz": 2.43}, "O3": {"Vzz_1e21_V_per_m2": 2.12, "asymmetry": 0.56, "Vzz_axis": "at 17° to its shortest bond (to Pb)", "isotope": "17O", "quadrupole_coupling_size_MHz": 1.31, "highest_NQR_line_MHz": 0.373}}}, "structure": {"cell": {"a": 10.523, "b": 10.64, "c": 5.728}, "sites": [["Pb", "4a", 0, 0.1182, 0], ["Pb", "8b", 0.2469, 0.1146, 0.4993], ["Se", "4a", 0, 0.3721, 0.5542], ["O", "4a", 0, 0.2198, 0.4664], ["O", "8b", 0.1284, 0.4308, 0.4063], ["O", "8b", 0.134, 0.0026, 0.2364]], "relaxed_in": "r²SCAN+rVV10", "starting_structure": "a measured one from the Crystallography Open Database"}, "ground_state": {"method": "r²SCAN+rVV10", "program": "dft", "energy_above_hull_meV_per_atom": 0, "magnetic_order": "none"}, "notes_on_the_results": {"notes": ["By Löwdin's projections, O1's p orbital along the axis of Vzz holds 1.40 electrons, and the two across it 1.77 each on average; O2's p orbital along the axis of Vzz holds 1.39 electrons, and the two across it 1.78 each on average; O3's p orbital along the axis of Vzz holds 1.62 electrons, and the two across it 1.68 each on average. These counts move charge from anions to cations, so they compare only between sites with like neighbours, and to about 0.03 electron. In our tests such counts followed large changes of a gradient, but not always those of about 10%."]}, "run_times": {"this_property": ["r²SCAN+rVV10 single point with electric field gradients (18 atoms, 128 k-points): 17 s on 16 vCPUs (AMD EPYC).", "r²SCAN+rVV10 single point (18 atoms, 128 k-points): 21 s on 16 vCPUs (AMD EPYC).", "Together these used 10 vCPU-minutes."]}}